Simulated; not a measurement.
{"formula": "BiGaV2O8", "space_group": "P-3m1", "property": "electric field gradients and quadrupole couplings", "method": {"name": "r²SCAN", "program": "dft", "known_error": "In our tests on 74 crystals, 83 quadrupole couplings of various elements lay typically 10% from the measured ones, and within 25% four times in five, though small ones can be far off."}, "notes": ["The gradients are for atoms at rest. Vzz is the tensor's principal value of largest size. A coupling is the size of eQVzz/h, for the isotope's tabulated quadrupole moment Q (Stone, IAEA, INDC(NDS)-0833, 2021, and for Bi arXiv:2503.19488). A site's number counts its element's sites in the structure's order. The gradients are calculated with harder PAW data than usual, which can change the gradients at elements other than Bi by about a tenth.", "Spin–orbit coupling is left out, which can move the gradients at and beside Bi. In our tests it moved some heavy elements' by next to nothing, and Bi's in Bi₂Se₃ by over half.", "The remaining notes are on the crystal's structure and ground state.", "With spin–orbit coupling a gap in r²SCAN is usually too narrow, so it needn't be nearer the real one than the gap without."], "caution": "Some of these results are doubtful; see the notes after them.", "values": {"sites": {"Bi": {"Vzz_1e21_V_per_m2": -36.9, "asymmetry": 0.0, "Vzz_axis": "along c", "isotope": "209Bi", "quadrupole_coupling_size_MHz": 376, "highest_NQR_line_MHz": 62.7}, "Ga": {"Vzz_1e21_V_per_m2": -2.16, "asymmetry": 0.0, "isotope": "69Ga", "quadrupole_coupling_size_MHz": 8.94, "highest_NQR_line_MHz": 4.47}, "V": {"Vzz_1e21_V_per_m2": 1.7, "asymmetry": 0.0, "isotope": "51V", "quadrupole_coupling_size_MHz": 2.14, "highest_NQR_line_MHz": 0.458}, "O1": {"Vzz_1e21_V_per_m2": -0.13, "asymmetry": 0.0, "isotope": "17O", "quadrupole_coupling_size_MHz": 0.081, "highest_NQR_line_MHz": 0.024}, "O2": {"Vzz_1e21_V_per_m2": 4.35, "asymmetry": 0.82, "isotope": "17O", "quadrupole_coupling_size_MHz": 2.69, "highest_NQR_line_MHz": 0.734}}}, "structure": {"cell": {"a": 5.525, "c": 6.265}, "sites": [["Bi", "1a", 0, 0, 0], ["Ga", "1b", 0, 0, 0.5], ["V", "2d", "1/3", "2/3", 0.2249], ["O", "2d", "1/3", "2/3", 0.9656], ["O", "6i", 0.1581, 0.8419, 0.3005]], "relaxed_in": "r²SCAN", "starting_structure": "a calculated one from the Alexandria database"}, "ground_state": {"method": "r²SCAN", "program": "dft", "energy_above_hull_meV_per_atom": 78, "magnetic_order": "none"}, "notes_on_the_results": {"notes": ["By Löwdin's projections, Bi's p orbital along the axis of Vzz holds 0.50 electrons, and the two across it 0.43 each on average. These counts move charge from anions to cations, so they compare only between sites with like neighbours, and to about 0.03 electron. In our tests an imbalance of under 0.2 electron followed the gradient poorly.", "Where the asymmetry is near 1, Vzz's sign and axis say little.", "The remaining notes are on the crystal's structure and ground state.", "Without spin–orbit coupling, a wide gap in r²SCAN of an oxide of Bi is typically within about 10% of the measured edge of absorption."]}, "run_times": {"this_property": ["r²SCAN single point with electric field gradients (12 atoms, 288 k-points, 800 eV cutoff): 36 s on 4 vCPUs (AMD EPYC).", "r²SCAN single point (12 atoms, 288 k-points): 19 s on 4 vCPUs (AMD EPYC).", "Together these used 3.7 vCPU-minutes."]}}